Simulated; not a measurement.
{"formula": "V6PtAl5", "space_group": "Immm", "property": "orbital make-up of the electronic states", "method": {"name": "r²SCAN, with Löwdin's projections of the states", "program": "our DFT code", "known_error": "In our tests on 61 crystals, our DFT code and VASP agreed within 0.05 eV on a centre and 1 point on a share nine times in ten, but another choice of orbitals often changes a share by 10 to 60% of itself, and typically moves a centre by 0.1 eV, or by 0.3 for an early metal's d and 0.7 for a metal's p."}, "notes": ["Our DFT code projects the states on free atoms' orbitals, made orthogonal by Löwdin's method, and our own script averages over energy, so counts and shares are approximate.", "A shell's centre is the mean energy of the middle 80% of its filled states, over all its element's atoms, and its marks are the means around their 10% and 90% points. Its count includes its share of the bonds, so a formally empty shell has one too.", "Energies are from the Fermi level, and states are counted down to −12 eV, or −17 for V 3d and Al 3p. A shell may have gaps between its marks, so its centre is a mean and needn't be a level. Weight in a distant band can pull a mark far out, and the centre too.", "Densities of states are of both spins, and are converged to about 5%, except beside narrow peaks and in dips. Those at the Fermi level are averaged over about 0.1 eV, so beside a steep edge they take in its tail.", "The rest of the states lies in shells that aren't named, such as most elements' outer s, or in no orbital, as between the atoms. Most metals' empty p shells aren't projected on, so their neighbours' counts and shares take in part of that weight.", "These states are calculated without spin–orbit coupling, which would split Pt 5d.", "The remaining notes are on the crystal's structure and ground state.", "r²SCAN can give a metal moments that are too large, or that the real one lacks, and can choose the wrong order.", "r²SCAN's large moments on V made several metals' volumes over 5% too large in our tests."], "structure": {"cell": {"a": 3.986, "b": 8.19, "c": 10.658}, "sites": [["V", "4g", 0, 0.2696, 0], ["V", "8l", 0, 0.2399, 0.3307], ["Pt", "2b", 0, 0.5, 0.5], ["Al", "2c", 0.5, 0.5, 0], ["Al", "4i", 0, 0, 0.1473], ["Al", "4j", 0.5, 0, 0.3229]], "relaxed_in": "r²SCAN", "starting_structure": "a calculated one from the Alexandria database"}, "values": {"filled_shells": {"V 3d": {"electrons_per_atom": 4.0, "centre_eV": -1.72, "lower_mark_eV": -4.0, "upper_mark_eV": -0.6}, "Pt 5d": {"electrons_per_atom": 9.0, "centre_eV": -4.15, "lower_mark_eV": -5.6, "upper_mark_eV": -1.9}, "Al 3p": {"electrons_per_atom": 2.4, "centre_eV": -3.61, "lower_mark_eV": -7.2, "upper_mark_eV": -1.2}}, "states_at_the_fermi_level_per_eV_per_atom": 0.35, "mean_states_per_eV_per_atom_in_ranges_from_the_fermi_level": {"−1.5 to 0 eV": 0.8, "−0.3 to 0 eV": 0.33, "0 to 0.3 eV": 0.32, "0 to 1.5 eV": 0.7}, "shares_at_the_fermi_level_percent": {"V 3d": 73, "Al 3p": 14, "Pt 5d": 3, "the rest": 10}, "states_at_the_fermi_level_per_eV_per_atom_of_its_element": {"V 3d": 0.51, "Pt 5d": 0.14, "Al 3p": 0.11}}, "ground_state": {"method": "r²SCAN", "program": "our DFT code", "energy_above_hull_meV_per_atom": 21, "magnetic_order": "antiferromagnetic"}, "notes_on_the_results": {"notes": ["Within 1.5 eV of the Fermi level the density of states, per eV and atom and averaged over about 0.1 eV, is highest (1.42) at +1.10 eV. Within 1.5 eV of the Fermi level it is lowest (0.26) at +0.40 eV."]}, "run_times": {"this_property": ["Our DFT code, r²SCAN single point with density of states (12 atoms, 10×10×10 k-mesh, 18×18×18 k-mesh for the density of states, spin-polarised): 4.8 min on 16 vCPUs (AMD EPYC)."]}}